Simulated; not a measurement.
{"formula": "Pt4Cu15Au", "space_group": "P4/mmm", "property": "electric field gradients and quadrupole couplings", "method": {"name": "r²SCAN", "program": "dft", "known_error": "In our tests on 74 crystals, 83 quadrupole couplings of various elements lay typically 10% from the measured ones, and within 25% four times in five, though small ones can be far off."}, "notes": ["Spin–orbit coupling is left out, which can move the gradients at and beside Pt and Au. In our tests it moved some heavy elements' by next to nothing, and Bi's in Bi₂Se₃ by over half."], "caution": "Some of these results are doubtful; see the notes after them.", "structure": {"cell": {"a": 3.696, "c": 18.44}, "sites": [["Pt", "2g", 0, 0, 0.2016], ["Pt", "2g", 0, 0, 0.4005], ["Cu", "1c", 0.5, 0.5, 0], ["Cu", "2e", 0, 0.5, 0.5], ["Cu", "2h", 0.5, 0.5, 0.2019], ["Cu", "2h", 0.5, 0.5, 0.4007], ["Cu", "4i", 0, 0.5, 0.1027], ["Cu", "4i", 0, 0.5, 0.3012], ["Au", "1a", 0, 0, 0]], "relaxed_in": "r²SCAN", "starting_structure": "a calculated one from the Alexandria database"}, "values": {"sites": null}, "ground_state": {"method": "r²SCAN", "program": "dft", "energy_above_hull_meV_per_atom": 1, "magnetic_order": "none"}, "notes_on_the_results": {"notes": ["The gradients are for atoms at rest. Vzz is the tensor's principal value of largest size, in 10²¹ V/m², and η its asymmetry. C_Q is the size of eQVzz/h, for ¹⁹⁷Au, which has spin 3/2 and Q = +547 mb (Stone, IAEA, INDC(NDS)-0833, 2021). A site's number counts its element's sites in the structure's order. None is given as a value, since a gradient at Au didn't settle.", "The gradient at Au didn't settle, since its Vzz of about −0.27 changes by 0.17 on a coarser mesh of k-points.", "Vzz at other sites: Pt1 +0.26, Pt2 −0.31, Cu1 +1.79, Cu2 +3.10, Cu3 +3.26, Cu4 +3.05, Cu5 +2.48, Cu6 +3.12. Vzz at Pt2 is unsure, since it changes much with the k-points.", "At another element's site that isn't called unsure, a coarser mesh of k-points may change the gradient by up to a quarter, or by 0.04 × 10²¹ V/m² where it is small."]}, "run_times": {"this_property": ["r²SCAN single point with electric field gradients, 2 runs (20 atoms, 800 eV cutoff): 2.5 min (507 k-points) and 3.5 min (864 k-points) on 16 vCPUs (Intel Xeon)."]}}